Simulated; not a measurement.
{"material": "VPt on 4H-SiC(0001)", "family": "contacts to silicon carbide", "design": {"semiconductor": "4H-SiC", "face": "(0001)", "contact": "VPt"}, "name": "VPt on 4H-SiC(0001)", "semiconductor": "4H-SiC", "semiconductor_face": "(0001)", "contact": "VPt", "contact_structure": "relaxed from COD 1538690", "contact_space_group": "P4/mmm", "spin": "none, so any magnetic order is left out", "terminating_element": null, "segregated_element": null, "method": "Periodic cells of alternating semiconductor and contact, each with two interfaces and its own orientation of the contact, which takes the strain. The learned potential PET-MAD chose each cell's endings and arrangement. Our DFT code then relaxed all but the semiconductor's middle in r²SCAN (PAW, 480 eV). A barrier joins r²SCAN's Fermi level to the bulk's HSE06 band edges through the electrostatic potential in that middle, with spin–orbit coupling in the valence edge. It is the named face's, and the interface energy is the mean of that face's and the opposite one's. The interface energy is against the bulk semiconductor and the strained contact, whose strain energy is the learned potential's, at the chemical potentials given, and against the pure element for any added atoms. A relaxation has settled once its forces are under 0.12 eV/Å and the next step promises under 0.03 eV, or once they are under 0.35 eV/Å and two steps have gained under 0.03 eV.", "check_against_measurements": {"summary": "This method failed its comparison with measurements on such contacts. Against 8 published barriers of cleanly laid or reacted contacts on bare 6H-SiC, it was 0.39 eV off (root mean square), and 0.18 eV too high on average. Seven more, on oxygen-covered 3C-SiC, were 0.71 eV too low. Over all 15, the difference between two contacts was 0.51 eV off, which is worse than the 0.41 eV of predicting none, and had the right sign in only 12 of 23 pairs that differ by 0.2 eV or more. Most compounds, and interface energies, are unchecked. The calculated gaps are 0.11 to 0.14 eV under the measured ones in Hara's thesis (Kyoto University). So these values are this method's, and aren't known to be a real contact's.", "properties": {}}, "notes": ["on this polar face the barrier is rough, as the potential's slope in the semiconductor's middle is followed in a straight line to the face", "every interface is clean and at 0 K; the search lets the outer 3 to 4 Å of each crystal mix, which for a reactive metal can take up most or all of the contact, as that may be only 11 Å thick", "the search is short and can miss the lowest arrangement, and the barriers have no image lowering or band bending", "the k-mesh is shifted to leave out the zone's centre, so states at a band's very edge aren't sampled; a negative barrier means that the Fermi level lies in the band, and its size is rough", "VASP supplied the band edges' small steps from the k-mesh to the true extrema, and the spin–orbit shift", "the search could add or remove outer atoms, so the element that meets the contact needn't be the one that usually ends this face"], "electron_barrier_eV": 1.78, "hole_barrier_eV": 1.36, "hse06_band_gap_eV": 3.14, "interface_energy_J_per_m2": 1.32, "values_are": "means over the cells", "cells_without_a_result": 0, "barrier_standard_error_eV": 0.22, "barrier_standard_error_is": "from these cells' scatter", "chemical_potentials_against_the_elements_eV": {"Si": -0.36, "C": -0.36, "V": -0.62, "Pt": -0.62}, "cells": [{"contact_face": "(101)", "contact_strains_percent": [-0.8, -2.3], "area_angstrom2": 24.6, "formula": "C24Pt13Si28V9", "electron_barrier_eV": 1.12, "hole_barrier_eV": 2.02, "interface_energy_J_per_m2": 1.27, "rough_electron_barrier_at_the_opposite_face_eV": 1.14, "k_mesh": [6, 6, 1], "largest_force_eV_per_angstrom": 0.108, "relaxation_settled": true, "thickest_mixed_layer_angstrom": 0.4, "contact_atoms": 22, "contact_atoms_over_3.6_angstrom_from_the_semiconductors": 13, "structure_from_the_learned_potential": {"lattice_angstrom": [[0.0, 5.327, 0.0], [-4.614, -2.664, 0.0], [2.32, 0.302, 35.273]], "species": ["Pt", "V", "V", "Pt", "Pt", "Pt", "Pt", "Si", "Si", "Si", "C", "C", "C", "Si", "Si", "Si", "C", "C", "C", "Si", "Si", "Si", "C", "C", "C", "Si", "Si", "Si", "C", "C", "C", "Si", "Si", "Si", "C", "C", "C", "Si", "Si", "Si", "C", "C", "C", "Si", "Si", "Si", "C", "C", "C", "Si", "Si", "Si", "C", "C", "C", "Si", "Si", "Si", "V", "Pt", "Pt", "Si", "Pt", "Pt", "V", "V", "V", "V", "Pt", "Pt", "V", "V", "Pt", "Pt"], "cartesian_positions_angstrom": [[-1.261, 1.158, -13.719], [-3.57, 2.416, -13.626], [-3.563, -0.144, -13.622], [-1.374, 3.812, -13.534], [-3.382, -1.541, -11.318], [-4.286, 1.127, -11.273], [-1.558, 0.533, -11.134], [-0.284, 1.973, -9.757], [-2.793, 1.977, -9.731], [-1.54, 4.08, -9.712], [-4.616, -0.887, -7.891], [-3.073, 1.778, -7.876], [-1.537, 4.427, -7.858], [-1.536, 0.88, -7.248], [-4.606, 0.885, -7.24], [-3.082, -1.774, -7.239], [-1.537, 0.886, -5.357], [-3.081, -1.775, -5.351], [-4.609, 0.886, -5.352], [-4.616, -0.889, -4.718], [-1.537, 4.438, -4.722], [-3.074, 1.775, -4.72], [-4.614, -0.888, -2.836], [-1.538, 4.44, -2.836], [-3.076, 1.776, -2.836], [-3.076, 0.0, -2.205], [0.0, 0.0, -2.205], [-1.538, 2.664, -2.205], [-3.076, 0.0, -0.312], [0.0, 0.0, -0.312], [-1.538, 2.664, -0.312], [-4.614, -0.888, 0.312], [-1.538, 4.44, 0.312], [-3.076, 1.776, 0.312], [-4.614, -0.888, 2.199], [-1.538, 4.44, 2.199], [-3.076, 1.776, 2.199], [-1.538, 0.888, 2.83], [-3.076, -1.776, 2.83], [-4.614, 0.888, 2.83], [-1.534, 0.891, 4.728], [-3.075, -1.777, 4.729], [-4.615, 0.889, 4.728], [-4.606, -0.884, 5.351], [-1.542, 4.444, 5.348], [-3.075, 1.77, 5.347], [-3.074, 1.765, 7.24], [-1.546, -0.879, 7.243], [-4.603, -0.879, 7.249], [-4.612, 2.663, 7.846], [-1.54, 2.668, 7.846], [-3.073, 0.002, 7.909], [-4.612, 2.652, 9.713], [-1.546, 2.659, 9.714], [-3.078, -0.024, 9.895], [-3.078, 1.82, 10.388], [-0.067, 1.734, 10.4], [-1.475, 4.398, 10.412], [-3.036, 0.383, 12.463], [-0.499, 1.42, 12.69], [-0.998, 4.082, 12.754], [-3.054, 2.816, 12.842], [-3.69, 1.453, 14.837], [-3.625, -1.19, 14.982], [-1.394, 0.152, 15.022], [-1.372, 2.721, 15.042], [-2.878, 2.789, 17.182], [-2.878, 0.134, 17.181], [-0.571, 1.453, 17.204], [-0.557, 4.12, 17.154], [-4.308, 2.788, 19.429], [-4.309, 0.135, 19.411], [-2.017, 1.458, 19.479], [-1.982, 4.124, 19.421]]}, "structure_relaxed_in_r2scan": {"lattice_angstrom": [[0.0, 5.327, 0.0], [-4.614, -2.664, 0.0], [2.442, 0.275, 35.241]], "species": ["Pt", "V", "V", "Pt", "Pt", "Pt", "Pt", "Si", "Si", "Si", "C", "C", "C", "Si", "Si", "Si", "C", "C", "C", "Si", "Si", "Si", "C", "C", "C", "Si", "Si", "Si", "C", "C", "C", "Si", "Si", "Si", "C", "C", "C", "Si", "Si", "Si", "C", "C", "C", "Si", "Si", "Si", "C", "C", "C", "Si", "Si", "Si", "C", "C", "C", "Si", "Si", "Si", "V", "Pt", "Pt", "Si", "Pt", "Pt", "V", "V", "V", "V", "Pt", "Pt", "V", "V", "Pt", "Pt"], "cartesian_positions_angstrom": [[-1.451, 1.142, -13.765], [-3.716, 2.42, -13.59], [-3.762, -0.199, -13.587], [-1.513, 3.793, -13.556], [-3.348, -1.542, -11.293], [-4.28, 1.118, -11.303], [-1.514, 0.559, -11.156], [-0.252, 1.971, -9.745], [-2.778, 1.976, -9.744], [-1.507, 4.09, -9.721], [-4.597, -0.882, -7.88], [-3.053, 1.782, -7.88], [-1.517, 4.432, -7.862], [-1.519, 0.886, -7.249], [-4.591, 0.891, -7.241], [-3.061, -1.773, -7.242], [-1.528, 0.887, -5.352], [-3.07, -1.775, -5.348], [-4.6, 0.889, -5.348], [-4.607, -0.888, -4.723], [-1.53, 4.44, -4.725], [-3.066, 1.776, -4.723], [-4.614, -0.888, -2.836], [-1.538, 4.44, -2.836], [-3.076, 1.776, -2.836], [-3.076, 0.0, -2.205], [0.0, 0.0, -2.205], [-1.538, 2.664, -2.205], [-3.076, 0.0, -0.312], [0.0, 0.0, -0.312], [-1.538, 2.664, -0.312], [-4.614, -0.888, 0.312], [-1.538, 4.44, 0.312], [-3.076, 1.776, 0.312], [-4.614, -0.888, 2.199], [-1.538, 4.44, 2.199], [-3.076, 1.776, 2.199], [-1.538, 0.888, 2.83], [-3.076, -1.776, 2.83], [-4.614, 0.888, 2.83], [-1.537, 0.898, 4.726], [-3.078, -1.771, 4.727], [-4.618, 0.897, 4.726], [-4.61, -0.875, 5.352], [-1.546, 4.453, 5.35], [-3.077, 1.777, 5.349], [-3.078, 1.78, 7.238], [-1.55, -0.865, 7.242], [-4.609, -0.865, 7.246], [-4.615, 2.68, 7.85], [-1.545, 2.685, 7.854], [-3.079, 0.018, 7.912], [-4.611, 2.684, 9.711], [-1.551, 2.693, 9.72], [-3.079, 0.015, 9.903], [-3.082, 1.857, 10.382], [-0.08, 1.762, 10.423], [-1.468, 4.433, 10.437], [-3.053, 0.285, 12.386], [-0.524, 1.355, 12.706], [-1.028, 4.024, 12.779], [-3.08, 2.745, 12.819], [-3.67, 1.395, 14.784], [-3.584, -1.246, 14.975], [-1.346, 0.13, 14.993], [-1.34, 2.614, 15.011], [-2.877, 2.746, 17.167], [-2.862, 0.077, 17.155], [-0.572, 1.401, 17.189], [-0.542, 4.065, 17.123], [-4.304, 2.732, 19.376], [-4.309, 0.105, 19.368], [-2.021, 1.411, 19.455], [-1.995, 4.075, 19.367]]}}, {"contact_face": "(001)", "contact_strains_percent": [0.2, -0.8], "area_angstrom2": 57.4, "formula": "C56Pt31Si64V24", "electron_barrier_eV": 1.93, "hole_barrier_eV": 1.21, "interface_energy_J_per_m2": 1.39, "rough_electron_barrier_at_the_opposite_face_eV": 0.56, "k_mesh": [6, 4, 1], "largest_force_eV_per_angstrom": 0.086, "relaxation_settled": true, "thickest_mixed_layer_angstrom": 0.0, "contact_atoms": 55, "contact_atoms_over_3.6_angstrom_from_the_semiconductors": 36, "structure_from_the_learned_potential": {"lattice_angstrom": [[0.0, 5.327, 0.0], [-10.765, -2.664, 0.0], [-0.473, 1.408, 36.03]], "species": ["V", "V", "V", "V", "V", "V", "V", "V", "Pt", "Pt", "Pt", "Pt", "Pt", "Pt", "Pt", "Pt", "Si", "Si", "Si", "Si", "Si", "Si", "Si", "C", "C", "C", "C", "C", "C", "C", "Si", "Si", "Si", "Si", "Si", "Si", "Si", "C", "C", "C", "C", "C", "C", "C", "Si", "Si", "Si", "Si", "Si", "Si", "Si", "C", "C", "C", "C", "C", "C", "C", "Si", "Si", "Si", "Si", "Si", "Si", "Si", "C", "C", "C", "C", "C", "C", "C", "Si", "Si", "Si", "Si", "Si", "Si", "Si", "C", "C", "C", "C", "C", "C", "C", "Si", "Si", "Si", "Si", "Si", "Si", "Si", "C", "C", "C", "C", "C", "C", "C", "Si", "Si", "Si", "Si", "Si", "Si", "Si", "C", "C", "C", "C", "C", "C", "C", "Si", "Si", "Si", "Si", "Si", "Si", "Si", "C", "C", "C", "C", "C", "C", "C", "Si", "Si", "Si", "Si", "Si", "Si", "Si", "Pt", "Si", "Pt", "Pt", "Pt", "Pt", "Pt", "Pt", "V", "V", "V", "V", "V", "V", "V", "V", "Pt", "Pt", "Pt", "Pt", "Pt", "Pt", "Pt", "Pt", "V", "V", "V", "V", "V", "V", "V", "V", "Pt", "Pt", "Pt", "Pt", "Pt", "Pt", "Pt", "Pt"], "cartesian_positions_angstrom": [[-7.341, -0.975, -13.6], [-10.022, -1.035, -13.587], [-7.356, 1.549, -13.586], [-1.923, 4.321, -13.585], [-4.622, -0.993, -13.584], [-10.045, 1.588, -13.574], [-4.62, 1.56, -13.577], [-1.898, 1.564, -13.557], [-8.632, 2.94, -11.808], [-3.288, 2.926, -11.809], [-5.994, 2.925, -11.838], [-0.653, 2.915, -11.611], [-0.542, 0.235, -11.4], [-3.272, 0.252, -11.233], [-6.038, 0.248, -11.218], [-8.768, 0.267, -11.209], [-1.79, 4.221, -9.849], [-7.494, -1.16, -9.8], [-10.428, -0.918, -9.794], [-4.639, -1.089, -9.749], [-9.4, 2.0, -9.762], [-3.463, 1.964, -9.615], [-5.85, 1.979, -9.611], [-1.57, 4.42, -7.948], [-10.731, -0.875, -7.927], [-7.658, -0.907, -7.901], [-9.249, 1.791, -7.898], [-4.619, -0.884, -7.854], [-3.074, 1.779, -7.81], [-6.161, 1.779, -7.788], [-1.521, 0.879, -7.305], [-0.02, 3.556, -7.28], [-7.703, 0.876, -7.275], [-9.207, -1.768, -7.246], [-3.081, 3.56, -7.211], [-4.617, 0.878, -7.194], [-6.148, 3.558, -7.19], [-1.526, 0.882, -5.391], [-9.222, -1.774, -5.36], [-10.773, 0.888, -5.38], [-6.151, 3.556, -5.321], [-7.701, 0.883, -5.372], [-3.074, 3.557, -5.335], [-4.612, 0.882, -5.323], [-10.764, -0.888, -4.732], [-7.692, -0.884, -4.714], [-9.232, 1.774, -4.729], [-4.612, -0.889, -4.701], [-6.159, 1.771, -4.716], [-1.535, 4.443, -4.723], [-3.066, 1.772, -4.722], [-10.765, -0.888, -2.836], [-7.69, -0.888, -2.836], [-9.227, 1.776, -2.836], [-4.614, -0.888, -2.836], [-6.152, 1.776, -2.836], [-1.538, 4.44, -2.836], [-3.076, 1.776, -2.836], [-9.227, 0.0, -2.205], [-6.152, 0.0, -2.205], [-7.69, 2.664, -2.205], [-3.076, 0.0, -2.205], [-4.614, 2.664, -2.205], [0.0, 0.0, -2.205], [-1.538, 2.664, -2.205], [-9.227, 0.0, -0.312], [-6.152, 0.0, -0.312], [-7.69, 2.664, -0.312], [-3.076, 0.0, -0.312], [-4.614, 2.664, -0.312], [0.0, 0.0, -0.312], [-1.538, 2.664, -0.312], [-10.765, -0.888, 0.312], [-7.69, -0.888, 0.312], [-9.227, 1.776, 0.312], [-4.614, -0.888, 0.312], [-6.152, 1.776, 0.312], [-1.538, 4.44, 0.312], [-3.076, 1.776, 0.312], [-10.765, -0.888, 2.199], [-7.69, -0.888, 2.199], [-9.227, 1.776, 2.199], [-4.614, -0.888, 2.199], [-6.152, 1.776, 2.199], [-1.538, 4.44, 2.199], [-3.076, 1.776, 2.199], [-1.538, 0.888, 2.83], [-9.227, -1.776, 2.83], [-10.765, 0.888, 2.83], [-6.152, 3.552, 2.83], [-7.69, 0.888, 2.83], [-3.076, 3.552, 2.83], [-4.614, 0.888, 2.83], [-1.536, 0.888, 4.726], [-9.227, -1.775, 4.726], [-10.765, 0.888, 4.725], [-6.151, 3.553, 4.725], [-7.689, 0.89, 4.724], [-3.074, 3.553, 4.725], [-4.612, 0.89, 4.724], [-10.764, -0.886, 5.353], [-7.69, -0.885, 5.349], [-9.228, 1.775, 5.351], [-4.612, -0.886, 5.348], [-6.151, 1.777, 5.348], [-1.537, 4.44, 5.352], [-3.074, 1.777, 5.35], [-4.611, -0.884, 7.235], [-7.689, -0.883, 7.238], [-6.152, 1.777, 7.236], [-9.228, 1.774, 7.239], [-3.074, 1.779, 7.239], [-1.536, 4.439, 7.241], [-10.764, -0.885, 7.243], [-7.693, 2.669, 7.862], [-4.613, 2.668, 7.863], [-6.149, -0.002, 7.869], [-3.073, 0.002, 7.87], [-10.764, 2.666, 7.87], [-1.537, 2.663, 7.878], [-9.226, -0.002, 7.88], [-7.698, 2.666, 9.749], [-4.623, 2.664, 9.758], [-10.76, 2.661, 9.764], [-3.066, -0.006, 9.767], [-6.142, -0.011, 9.771], [-1.548, 2.652, 9.785], [-9.226, -0.013, 9.791], [-6.163, 1.772, 10.356], [-9.224, 1.776, 10.403], [-1.528, 4.433, 10.414], [-3.094, 1.762, 10.432], [-4.603, -0.903, 10.436], [-7.675, -0.918, 10.462], [-0.001, 1.75, 10.462], [-9.159, -0.979, 12.678], [-6.419, 1.702, 12.709], [-6.493, -1.014, 12.737], [-3.805, -0.976, 12.74], [-1.049, 1.691, 12.743], [-3.779, 1.69, 12.762], [-1.091, 4.358, 12.77], [-9.062, 1.693, 12.779], [-7.745, 0.382, 14.643], [-5.15, 0.382, 14.643], [-10.467, -2.309, 14.635], [-7.764, 3.012, 14.659], [-10.464, 0.367, 14.643], [-5.128, 3.008, 14.662], [-2.439, 0.36, 14.649], [-2.435, 3.021, 14.65], [-1.065, 4.356, 16.588], [-3.762, -0.97, 16.59], [-6.448, -0.969, 16.616], [-9.133, -0.97, 16.575], [-1.064, 1.692, 16.576], [-3.758, 1.692, 16.608], [-6.448, 1.694, 16.646], [-9.14, 1.694, 16.605], [-2.409, 0.358, 18.54], [-5.095, 0.353, 18.56], [-7.804, 0.352, 18.553], [-10.496, 0.354, 18.535], [-2.409, 3.023, 18.54], [-5.097, 3.03, 18.558], [-7.803, 3.032, 18.553], [-10.496, -2.299, 18.534], [-1.073, 4.354, 20.495], [-3.758, -0.973, 20.515], [-6.451, -0.971, 20.517], [-9.142, -0.973, 20.5], [-1.063, 1.69, 20.493], [-3.753, 1.692, 20.491], [-6.45, 1.693, 20.488], [-9.149, 1.691, 20.477]]}, "structure_relaxed_in_r2scan": {"lattice_angstrom": [[0.0, 5.327, 0.0], [-10.765, -2.664, 0.0], [-0.454, 1.399, 35.959]], "species": ["V", "V", "V", "V", "V", "V", "V", "V", "Pt", "Pt", "Pt", "Pt", "Pt", "Pt", "Pt", "Pt", "Si", "Si", "Si", "Si", "Si", "Si", "Si", "C", "C", "C", "C", "C", "C", "C", "Si", "Si", "Si", "Si", "Si", "Si", "Si", "C", "C", "C", "C", "C", "C", "C", "Si", "Si", "Si", "Si", "Si", "Si", "Si", "C", "C", "C", "C", "C", "C", "C", "Si", "Si", "Si", "Si", "Si", "Si", "Si", "C", "C", "C", "C", "C", "C", "C", "Si", "Si", "Si", "Si", "Si", "Si", "Si", "C", "C", "C", "C", "C", "C", "C", "Si", "Si", "Si", "Si", "Si", "Si", "Si", "C", "C", "C", "C", "C", "C", "C", "Si", "Si", "Si", "Si", "Si", "Si", "Si", "C", "C", "C", "C", "C", "C", "C", "Si", "Si", "Si", "Si", "Si", "Si", "Si", "C", "C", "C", "C", "C", "C", "C", "Si", "Si", "Si", "Si", "Si", "Si", "Si", "Pt", "Si", "Pt", "Pt", "Pt", "Pt", "Pt", "Pt", "V", "V", "V", "V", "V", "V", "V", "V", "Pt", "Pt", "Pt", "Pt", "Pt", "Pt", "Pt", "Pt", "V", "V", "V", "V", "V", "V", "V", "V", "Pt", "Pt", "Pt", "Pt", "Pt", "Pt", "Pt", "Pt"], "cartesian_positions_angstrom": [[-7.318, -0.927, -13.559], [-10.017, -1.034, -13.568], [-7.33, 1.601, -13.569], [-1.937, 4.384, -13.558], [-4.646, -0.958, -13.534], [-10.034, 1.614, -13.564], [-4.651, 1.602, -13.536], [-1.935, 1.591, -13.567], [-8.617, 2.964, -11.788], [-3.308, 2.952, -11.759], [-5.988, 2.964, -11.702], [-0.669, 2.942, -11.725], [-0.487, 0.252, -11.294], [-3.227, 0.264, -11.262], [-6.041, 0.27, -11.267], [-8.8, 0.284, -11.245], [-1.766, 4.224, -9.834], [-7.536, -1.091, -9.826], [-10.516, -0.776, -9.785], [-4.623, -1.072, -9.813], [-9.423, 1.998, -9.77], [-3.453, 1.884, -9.581], [-5.746, 1.852, -9.577], [-1.576, 4.419, -7.931], [-10.728, -0.861, -7.912], [-7.663, -0.912, -7.919], [-9.259, 1.804, -7.902], [-4.616, -0.903, -7.887], [-3.06, 1.772, -7.78], [-6.166, 1.775, -7.784], [-1.515, 0.881, -7.29], [-0.025, 3.566, -7.263], [-7.709, 0.879, -7.287], [-9.208, -1.763, -7.246], [-3.082, 3.552, -7.207], [-4.614, 0.866, -7.199], [-6.148, 3.554, -7.209], [-1.521, 0.88, -5.376], [-9.222, -1.772, -5.357], [-10.772, 0.891, -5.368], [-6.151, 3.557, -5.332], [-7.707, 0.881, -5.375], [-3.079, 3.558, -5.33], [-4.615, 0.876, -5.322], [-10.763, -0.887, -4.728], [-7.692, -0.885, -4.717], [-9.232, 1.775, -4.728], [-4.615, -0.891, -4.701], [-6.162, 1.77, -4.723], [-1.536, 4.442, -4.719], [-3.068, 1.77, -4.724], [-10.765, -0.888, -2.836], [-7.69, -0.888, -2.836], [-9.227, 1.776, -2.836], [-4.614, -0.888, -2.836], [-6.152, 1.776, -2.836], [-1.538, 4.44, -2.836], [-3.076, 1.776, -2.836], [-9.227, 0.0, -2.205], [-6.152, 0.0, -2.205], [-7.69, 2.664, -2.205], [-3.076, 0.0, -2.205], [-4.614, 2.664, -2.205], [0.0, 0.0, -2.205], [-1.538, 2.664, -2.205], [-9.227, 0.0, -0.312], [-6.152, 0.0, -0.312], [-7.69, 2.664, -0.312], [-3.076, 0.0, -0.312], [-4.614, 2.664, -0.312], [0.0, 0.0, -0.312], [-1.538, 2.664, -0.312], [-10.765, -0.888, 0.312], [-7.69, -0.888, 0.312], [-9.227, 1.776, 0.312], [-4.614, -0.888, 0.312], [-6.152, 1.776, 0.312], [-1.538, 4.44, 0.312], [-3.076, 1.776, 0.312], [-10.765, -0.888, 2.199], [-7.69, -0.888, 2.199], [-9.227, 1.776, 2.199], [-4.614, -0.888, 2.199], [-6.152, 1.776, 2.199], [-1.538, 4.44, 2.199], [-3.076, 1.776, 2.199], [-1.538, 0.888, 2.83], [-9.227, -1.776, 2.83], [-10.765, 0.888, 2.83], [-6.152, 3.552, 2.83], [-7.69, 0.888, 2.83], [-3.076, 3.552, 2.83], [-4.614, 0.888, 2.83], [-1.538, 0.888, 4.719], [-9.228, -1.778, 4.721], [-10.766, 0.885, 4.717], [-6.152, 3.552, 4.72], [-7.69, 0.886, 4.718], [-3.075, 3.549, 4.717], [-4.615, 0.886, 4.717], [-10.766, -0.888, 5.356], [-7.692, -0.888, 5.354], [-9.229, 1.771, 5.352], [-4.612, -0.889, 5.351], [-6.152, 1.775, 5.349], [-1.538, 4.438, 5.351], [-3.076, 1.774, 5.351], [-4.613, -0.886, 7.233], [-7.689, -0.885, 7.239], [-6.155, 1.774, 7.23], [-9.229, 1.768, 7.236], [-3.078, 1.775, 7.233], [-1.535, 4.44, 7.231], [-10.768, -0.884, 7.239], [-7.695, 2.665, 7.864], [-4.616, 2.665, 7.866], [-6.148, -0.002, 7.875], [-3.071, -0.0, 7.873], [-10.764, 2.666, 7.87], [-1.544, 2.665, 7.878], [-9.23, -0.007, 7.889], [-7.696, 2.66, 9.744], [-4.626, 2.664, 9.753], [-10.761, 2.661, 9.75], [-3.058, 0.001, 9.763], [-6.138, -0.005, 9.779], [-1.559, 2.664, 9.77], [-9.234, -0.009, 9.806], [-6.165, 1.78, 10.359], [-9.232, 1.783, 10.41], [-1.521, 4.436, 10.421], [-3.096, 1.767, 10.435], [-4.584, -0.901, 10.43], [-7.675, -0.918, 10.447], [-0.035, 1.75, 10.451], [-9.13, -0.962, 12.699], [-6.411, 1.743, 12.723], [-6.494, -0.967, 12.763], [-3.817, -0.961, 12.758], [-1.014, 1.699, 12.759], [-3.745, 1.705, 12.783], [-1.088, 4.366, 12.793], [-9.077, 1.71, 12.795], [-7.786, 0.399, 14.613], [-5.106, 0.397, 14.616], [-10.474, -2.294, 14.594], [-7.787, 3.049, 14.614], [-10.473, 0.387, 14.619], [-5.09, 3.046, 14.629], [-2.407, 0.384, 14.61], [-2.395, 3.037, 14.613], [-1.058, 4.376, 16.571], [-3.749, -0.95, 16.572], [-6.438, -0.945, 16.567], [-9.127, -0.947, 16.561], [-1.054, 1.71, 16.568], [-3.741, 1.713, 16.577], [-6.438, 1.718, 16.566], [-9.134, 1.718, 16.58], [-2.402, 0.381, 18.514], [-5.093, 0.377, 18.514], [-7.782, 0.377, 18.509], [-10.479, 0.377, 18.511], [-2.409, 3.044, 18.515], [-5.092, 3.057, 18.516], [-7.781, 3.05, 18.513], [-10.466, -2.28, 18.511], [-1.058, 4.372, 20.445], [-3.75, -0.951, 20.463], [-6.436, -0.948, 20.466], [-9.129, -0.952, 20.442], [-1.056, 1.708, 20.448], [-3.75, 1.714, 20.452], [-6.436, 1.716, 20.444], [-9.132, 1.711, 20.457]]}}, {"contact_face": "(100)", "contact_strains_percent": [-0.8, -1.0], "area_angstrom2": 41.0, "formula": "C45Pt24Si50V20", "electron_barrier_eV": 2.12, "hole_barrier_eV": 1.01, "interface_energy_J_per_m2": 1.52, "rough_electron_barrier_at_the_opposite_face_eV": 1.1, "k_mesh": [6, 4, 1], "largest_force_eV_per_angstrom": 0.053, "relaxation_settled": true, "thickest_mixed_layer_angstrom": 0.0, "contact_atoms": 44, "contact_atoms_over_3.6_angstrom_from_the_semiconductors": 32, "structure_from_the_learned_potential": {"lattice_angstrom": [[0.0, 5.327, 0.0], [-7.689, -2.664, 0.0], [2.018, 0.466, 40.055]], "species": ["Pt", "Pt", "Pt", "Pt", "V", "V", "V", "V", "Pt", "Pt", "Pt", "Pt", "Si", "Si", "Si", "Si", "Si", "C", "C", "C", "C", "C", "Si", "Si", "Si", "Si", "Si", "C", "C", "C", "C", "C", "Si", "Si", "Si", "Si", "Si", "C", "C", "C", "C", "C", "Si", "Si", "Si", "Si", "Si", "C", "C", "C", "C", "C", "Si", "Si", "Si", "Si", "Si", "C", "C", "C", "C", "C", "Si", "Si", "Si", "Si", "Si", "C", "C", "C", "C", "C", "Si", "Si", "Si", "Si", "Si", "C", "C", "C", "C", "C", "Si", "Si", "Si", "Si", "Si", "C", "C", "C", "C", "C", "Si", "Si", "Si", "Si", "Si", "C", "C", "C", "C", "C", "Si", "Si", "Si", "Si", "Si", "Pt", "Pt", "Pt", "Pt", "V", "V", "V", "V", "Pt", "Pt", "Pt", "Pt", "V", "V", "V", "V", "Pt", "Pt", "Pt", "Pt", "V", "V", "V", "V", "Pt", "Pt", "Pt", "Pt", "V", "V", "V", "V"], "cartesian_positions_angstrom": [[-2.807, 1.264, -16.548], [-6.587, -1.426, -16.53], [-2.795, 3.93, -16.505], [-6.612, 1.233, -16.492], [-0.866, 2.486, -15.411], [-0.853, 0.018, -15.397], [-4.702, 2.558, -15.315], [-4.69, -0.071, -15.264], [-2.956, 1.466, -13.774], [-6.354, -1.609, -13.753], [-2.302, 4.097, -13.656], [-7.182, 1.075, -13.621], [-4.437, 2.947, -12.464], [-1.202, 2.422, -12.322], [-0.345, 0.173, -12.287], [-5.797, 0.014, -12.127], [-3.524, -0.018, -12.095], [-4.599, 2.676, -10.495], [-1.506, 2.662, -10.438], [-0.035, -0.01, -10.42], [-6.16, -0.032, -10.316], [-3.086, 0.007, -10.311], [-6.154, 1.784, -9.82], [-3.068, 1.797, -9.791], [-1.544, 4.425, -9.769], [-0.009, 1.759, -9.741], [-4.618, -0.91, -9.706], [-6.148, 1.786, -7.913], [-3.077, 1.789, -7.896], [-1.537, 4.431, -7.882], [-0.005, 1.768, -7.867], [-4.615, -0.904, -7.844], [-4.614, 0.892, -7.254], [-7.684, 0.888, -7.25], [-1.544, 0.885, -7.245], [-6.157, -1.783, -7.229], [-3.07, 3.548, -7.227], [-1.543, 0.887, -5.354], [-6.154, -1.779, -5.344], [-7.685, 0.889, -5.357], [-3.072, 3.55, -5.343], [-4.614, 0.89, -5.359], [-7.692, -0.888, -4.723], [-4.614, -0.888, -4.723], [-6.151, 1.774, -4.72], [-1.535, 4.439, -4.721], [-3.078, 1.774, -4.72], [-7.69, -0.888, -2.836], [-4.614, -0.888, -2.836], [-6.152, 1.776, -2.836], [-1.538, 4.44, -2.836], [-3.076, 1.776, -2.836], [-6.152, 0.0, -2.205], [-3.076, 0.0, -2.205], [-4.614, 2.664, -2.205], [0.0, 0.0, -2.205], [-1.538, 2.664, -2.205], [-6.152, 0.0, -0.312], [-3.076, 0.0, -0.312], [-4.614, 2.664, -0.312], [0.0, 0.0, -0.312], [-1.538, 2.664, -0.312], [-7.69, -0.888, 0.312], [-4.614, -0.888, 0.312], [-6.152, 1.776, 0.312], [-1.538, 4.44, 0.312], [-3.076, 1.776, 0.312], [-7.69, -0.888, 2.199], [-4.614, -0.888, 2.199], [-6.152, 1.776, 2.199], [-1.538, 4.44, 2.199], [-3.076, 1.776, 2.199], [-1.538, 0.888, 2.83], [-6.152, -1.776, 2.83], [-7.69, 0.888, 2.83], [-3.076, 3.552, 2.83], [-4.614, 0.888, 2.83], [-1.535, 0.886, 4.726], [-6.152, -1.773, 4.727], [-7.691, 0.887, 4.726], [-3.074, 3.555, 4.727], [-4.613, 0.893, 4.718], [-7.691, -0.888, 5.359], [-4.613, -0.878, 5.348], [-6.154, 1.775, 5.344], [-1.536, 4.439, 5.361], [-3.072, 1.775, 5.343], [-3.074, 1.774, 7.223], [-6.151, 1.773, 7.223], [-4.614, -0.871, 7.235], [-1.532, 4.441, 7.257], [-0.006, 1.776, 7.256], [-4.613, 2.669, 7.824], [-3.069, 0.009, 7.883], [-6.159, 0.008, 7.884], [-7.67, 2.659, 7.888], [-1.556, 2.66, 7.888], [-4.614, 2.678, 9.671], [-7.638, 2.648, 9.787], [-1.59, 2.649, 9.788], [-6.17, 0.003, 9.792], [-3.059, 0.003, 9.792], [-4.614, -0.905, 10.373], [-0.039, 1.765, 10.426], [-1.498, 4.431, 10.427], [-6.058, 1.77, 10.458], [-3.169, 1.771, 10.458], [-4.614, 1.71, 12.546], [-4.609, -0.955, 12.693], [-0.895, 4.389, 12.693], [-0.626, 1.725, 12.694], [-6.528, 3.022, 14.019], [-2.681, 3.02, 14.012], [-6.523, 0.414, 14.024], [-2.687, 0.417, 14.019], [-4.602, 1.72, 15.354], [-4.602, -0.945, 15.395], [-0.744, 4.383, 15.407], [-0.778, 1.719, 15.406], [-6.525, 0.384, 16.722], [-2.682, 3.049, 16.73], [-6.526, 3.049, 16.724], [-2.683, 0.384, 16.729], [-4.607, -0.946, 18.103], [-0.753, 1.717, 18.105], [-4.607, 1.718, 18.087], [-0.759, 4.381, 18.109], [-6.527, 0.383, 19.448], [-2.682, 3.047, 19.436], [-6.525, 3.048, 19.448], [-2.683, 0.384, 19.436], [-4.596, -0.944, 20.794], [-0.767, 1.713, 20.79], [-4.6, 1.719, 20.796], [-0.765, 4.378, 20.802], [-6.524, 0.376, 22.11], [-2.684, 3.045, 22.117], [-6.525, 3.05, 22.116], [-2.684, 0.384, 22.141]]}, "structure_relaxed_in_r2scan": {"lattice_angstrom": [[0.0, 5.327, 0.0], [-7.689, -2.664, 0.0], [2.009, 0.48, 40.039]], "species": ["Pt", "Pt", "Pt", "Pt", "V", "V", "V", "V", "Pt", "Pt", "Pt", "Pt", "Si", "Si", "Si", "Si", "Si", "C", "C", "C", "C", "C", "Si", "Si", "Si", "Si", "Si", "C", "C", "C", "C", "C", "Si", "Si", "Si", "Si", "Si", "C", "C", "C", "C", "C", "Si", "Si", "Si", "Si", "Si", "C", "C", "C", "C", "C", "Si", "Si", "Si", "Si", "Si", "C", "C", "C", "C", "C", "Si", "Si", "Si", "Si", "Si", "C", "C", "C", "C", "C", "Si", "Si", "Si", "Si", "Si", "C", "C", "C", "C", "C", "Si", "Si", "Si", "Si", "Si", "C", "C", "C", "C", "C", "Si", "Si", "Si", "Si", "Si", "C", "C", "C", "C", "C", "Si", "Si", "Si", "Si", "Si", "Pt", "Pt", "Pt", "Pt", "V", "V", "V", "V", "Pt", "Pt", "Pt", "Pt", "V", "V", "V", "V", "Pt", "Pt", "Pt", "Pt", "V", "V", "V", "V", "Pt", "Pt", "Pt", "Pt", "V", "V", "V", "V"], "cartesian_positions_angstrom": [[-2.785, 1.251, -16.557], [-6.596, -1.427, -16.533], [-2.787, 3.918, -16.508], [-6.618, 1.235, -16.494], [-0.861, 2.476, -15.369], [-0.855, 0.021, -15.35], [-4.686, 2.55, -15.298], [-4.687, -0.065, -15.276], [-2.926, 1.415, -13.774], [-6.38, -1.584, -13.776], [-2.363, 4.053, -13.645], [-7.14, 1.087, -13.63], [-4.445, 2.95, -12.502], [-1.195, 2.451, -12.319], [-0.339, 0.171, -12.295], [-5.803, -0.02, -12.118], [-3.516, -0.018, -12.073], [-4.596, 2.684, -10.51], [-1.5, 2.666, -10.429], [-0.042, -0.001, -10.418], [-6.157, -0.031, -10.304], [-3.088, 0.009, -10.289], [-6.153, 1.787, -9.83], [-3.067, 1.803, -9.796], [-1.542, 4.43, -9.761], [-0.009, 1.765, -9.733], [-4.618, -0.905, -9.699], [-6.147, 1.79, -7.915], [-3.076, 1.795, -7.895], [-1.536, 4.434, -7.874], [-0.005, 1.769, -7.86], [-4.614, -0.903, -7.839], [-4.614, 0.896, -7.256], [-7.683, 0.891, -7.25], [-1.545, 0.888, -7.243], [-6.157, -1.782, -7.229], [-3.069, 3.551, -7.224], [-1.544, 0.887, -5.352], [-6.155, -1.78, -5.344], [-7.686, 0.89, -5.356], [-3.072, 3.551, -5.34], [-4.615, 0.891, -5.359], [-7.692, -0.888, -4.723], [-4.614, -0.887, -4.722], [-6.152, 1.775, -4.719], [-1.536, 4.44, -4.72], [-3.078, 1.775, -4.719], [-7.69, -0.888, -2.836], [-4.614, -0.888, -2.836], [-6.152, 1.776, -2.836], [-1.538, 4.44, -2.836], [-3.076, 1.776, -2.836], [-6.152, 0.0, -2.205], [-3.076, 0.0, -2.205], [-4.614, 2.664, -2.205], [0.0, 0.0, -2.205], [-1.538, 2.664, -2.205], [-6.152, 0.0, -0.312], [-3.076, 0.0, -0.312], [-4.614, 2.664, -0.312], [0.0, 0.0, -0.312], [-1.538, 2.664, -0.312], [-7.69, -0.888, 0.312], [-4.614, -0.888, 0.312], [-6.152, 1.776, 0.312], [-1.538, 4.44, 0.312], [-3.076, 1.776, 0.312], [-7.69, -0.888, 2.199], [-4.614, -0.888, 2.199], [-6.152, 1.776, 2.199], [-1.538, 4.44, 2.199], [-3.076, 1.776, 2.199], [-1.538, 0.888, 2.83], [-6.152, -1.776, 2.83], [-7.69, 0.888, 2.83], [-3.076, 3.552, 2.83], [-4.614, 0.888, 2.83], [-1.534, 0.883, 4.721], [-6.152, -1.776, 4.723], [-7.692, 0.883, 4.721], [-3.075, 3.552, 4.723], [-4.613, 0.889, 4.712], [-7.691, -0.891, 5.359], [-4.613, -0.882, 5.347], [-6.154, 1.77, 5.342], [-1.536, 4.436, 5.359], [-3.072, 1.771, 5.342], [-3.075, 1.766, 7.218], [-6.15, 1.765, 7.218], [-4.613, -0.878, 7.227], [-1.531, 4.433, 7.252], [-0.006, 1.768, 7.252], [-4.613, 2.663, 7.819], [-3.068, -0.002, 7.88], [-6.157, -0.002, 7.88], [-7.668, 2.65, 7.884], [-1.557, 2.651, 7.884], [-4.613, 2.676, 9.668], [-7.637, 2.643, 9.788], [-1.588, 2.643, 9.789], [-6.163, -0.007, 9.787], [-3.06, -0.006, 9.787], [-4.611, -0.911, 10.375], [-0.03, 1.763, 10.415], [-1.504, 4.427, 10.416], [-6.056, 1.762, 10.44], [-3.169, 1.764, 10.44], [-4.606, 1.716, 12.579], [-4.608, -0.95, 12.718], [-0.907, 4.409, 12.698], [-0.62, 1.745, 12.699], [-6.542, 3.058, 14.014], [-2.678, 3.061, 14.001], [-6.516, 0.405, 14.002], [-2.693, 0.41, 14.01], [-4.606, 1.74, 15.374], [-4.605, -0.925, 15.427], [-0.737, 4.4, 15.421], [-0.788, 1.736, 15.418], [-6.527, 0.403, 16.726], [-2.685, 3.068, 16.728], [-6.525, 3.068, 16.724], [-2.688, 0.4, 16.733], [-4.609, -0.932, 18.111], [-0.753, 1.73, 18.102], [-4.606, 1.732, 18.087], [-0.767, 4.395, 18.107], [-6.53, 0.392, 19.43], [-2.684, 3.06, 19.422], [-6.526, 3.065, 19.431], [-2.686, 0.397, 19.42], [-4.604, -0.935, 20.8], [-0.765, 1.728, 20.789], [-4.601, 1.728, 20.794], [-0.765, 4.393, 20.802], [-6.529, 0.402, 22.15], [-2.688, 3.056, 22.165], [-6.52, 3.052, 22.156], [-2.688, 0.396, 22.184]]}}, {"contact_face": "(001)", "contact_strains_percent": [2.9, -5.3], "area_angstrom2": 49.2, "formula": "C54Pt28Si60V21", "electron_barrier_eV": 1.95, "hole_barrier_eV": 1.19, "interface_energy_J_per_m2": 1.07, "rough_electron_barrier_at_the_opposite_face_eV": 1.27, "k_mesh": [4, 4, 1], "largest_force_eV_per_angstrom": 0.104, "relaxation_settled": true, "thickest_mixed_layer_angstrom": 0.2, "contact_atoms": 49, "contact_atoms_over_3.6_angstrom_from_the_semiconductors": 31, "structure_from_the_learned_potential": {"lattice_angstrom": [[-6.152, 0.0, 0.0], [1.538, -7.991, 0.0], [-0.062, -0.637, 38.855]], "species": ["V", "V", "V", "V", "V", "V", "V", "Pt", "Pt", "Pt", "Pt", "Pt", "Pt", "Pt", "Si", "Si", "Pt", "Si", "Si", "Si", "C", "C", "C", "C", "C", "C", "Si", "Si", "Si", "Si", "Si", "Si", "C", "C", "C", "C", "C", "C", "Si", "Si", "Si", "Si", "Si", "Si", "C", "C", "C", "C", "C", "C", "Si", "Si", "Si", "Si", "Si", "Si", "C", "C", "C", "C", "C", "C", "Si", "Si", "Si", "Si", "Si", "Si", "C", "C", "C", "C", "C", "C", "Si", "Si", "Si", "Si", "Si", "Si", "C", "C", "C", "C", "C", "C", "Si", "Si", "Si", "Si", "Si", "Si", "C", "C", "C", "C", "C", "C", "Si", "Si", "Si", "Si", "Si", "Si", "C", "C", "C", "C", "C", "C", "Si", "Si", "Si", "Si", "Si", "Si", "C", "C", "C", "C", "C", "C", "Si", "Si", "Si", "Si", "Si", "Si", "Pt", "Pt", "Pt", "Pt", "Pt", "Pt", "Si", "V", "V", "V", "V", "V", "V", "V", "Pt", "Pt", "Pt", "Pt", "Pt", "Pt", "Pt", "V", "V", "V", "V", "V", "V", "V", "Pt", "Pt", "Pt", "Pt", "Pt", "Pt", "Pt"], "cartesian_positions_angstrom": [[1.14, -7.344, -16.252], [-2.689, -0.653, -16.248], [-5.188, -1.854, -16.238], [-2.454, -6.12, -16.18], [-0.105, -5.104, -16.138], [-1.464, -2.99, -16.138], [-3.827, -3.963, -16.069], [-4.61, -0.02, -14.654], [-0.847, -1.165, -14.452], [-4.4, -5.726, -14.206], [-0.669, -6.938, -14.06], [0.465, -3.422, -13.97], [-3.239, -2.179, -13.784], [-1.945, -4.588, -13.787], [0.051, -5.355, -12.413], [-1.389, -2.615, -12.385], [-4.302, -7.935, -12.29], [-3.35, -0.076, -12.284], [-3.147, -5.784, -12.18], [-4.92, -2.162, -12.143], [-1.532, -2.667, -10.479], [-0.002, -5.33, -10.482], [-3.071, -0.032, -10.394], [-3.096, -5.343, -10.38], [-4.637, -2.633, -10.371], [-4.602, -7.987, -10.23], [-3.081, -3.545, -9.834], [-0.013, -3.559, -9.799], [-1.53, -6.231, -9.794], [-1.524, -0.895, -9.781], [-4.635, -6.224, -9.735], [-4.616, -0.87, -9.67], [-3.075, -3.548, -7.922], [-0.008, -3.558, -7.906], [-1.532, -6.222, -7.9], [-1.544, -0.904, -7.879], [-4.626, -6.2, -7.856], [-4.6, -0.893, -7.817], [-1.543, -4.443, -7.264], [-4.614, -4.431, -7.251], [-0.002, -7.114, -7.242], [-0.005, -1.782, -7.239], [-3.078, -7.096, -7.234], [-3.066, -1.786, -7.228], [-0.003, -7.106, -5.35], [-1.539, -4.442, -5.364], [-3.075, -7.098, -5.346], [-4.614, -4.432, -5.355], [-0.002, -1.78, -5.349], [-3.072, -1.782, -5.341], [-4.616, -6.213, -4.726], [-0.002, -3.552, -4.725], [-1.538, -6.215, -4.723], [-3.074, -3.554, -4.722], [-4.614, -0.89, -4.724], [-1.537, -0.891, -4.72], [-4.614, -6.215, -2.836], [0.0, -3.552, -2.836], [-1.538, -6.215, -2.836], [-3.076, -3.552, -2.836], [-4.614, -0.888, -2.836], [-1.538, -0.888, -2.836], [-3.076, -5.327, -2.205], [-4.614, -2.664, -2.205], [0.0, -5.327, -2.205], [-1.538, -2.664, -2.205], [-1.538, -7.991, -2.205], [0.0, 0.0, -2.205], [-3.076, -5.327, -0.312], [-4.614, -2.664, -0.312], [0.0, -5.327, -0.312], [-1.538, -2.664, -0.312], [-1.538, -7.991, -0.312], [0.0, 0.0, -0.312], [-4.614, -6.215, 0.312], [0.0, -3.552, 0.312], [-1.538, -6.215, 0.312], [-3.076, -3.552, 0.312], [-4.614, -0.888, 0.312], [-1.538, -0.888, 0.312], [-4.614, -6.215, 2.199], [0.0, -3.552, 2.199], [-1.538, -6.215, 2.199], [-3.076, -3.552, 2.199], [-4.614, -0.888, 2.199], [-1.538, -0.888, 2.199], [0.0, -7.103, 2.83], [-1.538, -4.44, 2.83], [-3.076, -7.103, 2.83], [-4.614, -4.44, 2.83], [0.0, -1.776, 2.83], [-3.076, -1.776, 2.83], [-0.001, -7.101, 4.726], [-1.537, -4.438, 4.726], [-3.076, -7.103, 4.725], [-4.615, -4.438, 4.723], [0.001, -1.772, 4.728], [-3.075, -1.774, 4.725], [-4.614, -6.214, 5.348], [0.001, -3.549, 5.35], [-1.54, -6.216, 5.353], [-3.077, -3.55, 5.348], [-4.61, -0.885, 5.355], [-1.539, -0.886, 5.354], [-4.617, -6.214, 7.231], [-3.08, -3.549, 7.234], [0.003, -3.551, 7.236], [-4.606, -0.883, 7.246], [-1.54, -6.215, 7.244], [-1.537, -0.89, 7.245], [-3.084, -5.323, 7.863], [-1.538, -2.672, 7.868], [-6.147, 0.003, 7.868], [0.001, -5.326, 7.87], [-4.614, -2.659, 7.875], [-3.068, 0.004, 7.893], [-6.141, 0.003, 9.756], [-3.097, -5.31, 9.756], [0.002, -5.327, 9.763], [-1.533, -2.686, 9.764], [-4.617, -2.643, 9.773], [-1.512, -7.977, 9.812], [-1.493, -0.916, 10.411], [-1.55, -6.165, 10.413], [-4.617, -6.218, 10.42], [0.016, -3.554, 10.429], [-3.082, -3.537, 10.436], [-4.607, -0.87, 10.438], [-1.979, -5.439, 12.723], [-1.003, -1.553, 12.727], [0.324, -3.999, 12.778], [-3.308, -3.0, 12.779], [-4.597, -6.4, 12.817], [-4.552, -0.603, 12.829], [-0.718, -7.486, 12.932], [-1.492, -3.495, 14.678], [-5.221, -2.351, 14.709], [-3.915, -4.655, 14.709], [-2.792, -1.201, 14.797], [-0.187, -5.784, 14.804], [-2.616, -6.912, 14.814], [-0.362, -0.081, 14.82], [-4.448, -6.346, 16.753], [-2.035, -5.199, 16.735], [0.381, -4.065, 16.712], [-4.68, -0.651, 16.747], [-0.719, -7.494, 16.792], [-3.355, -2.926, 16.705], [-0.94, -1.794, 16.738], [-2.599, -6.932, 18.713], [-0.18, -5.78, 18.709], [-3.909, -4.627, 18.701], [-2.805, -1.229, 18.727], [-0.394, -0.084, 18.731], [-1.482, -3.488, 18.703], [-5.212, -2.354, 18.716], [-4.444, -6.335, 20.699], [-2.034, -5.208, 20.64], [0.376, -4.082, 20.66], [-4.673, -0.64, 20.709], [-0.717, -7.487, 20.706], [-3.361, -2.943, 20.691], [-0.938, -1.801, 20.704]]}, "structure_relaxed_in_r2scan": {"lattice_angstrom": [[-6.152, 0.0, 0.0], [1.538, -7.991, 0.0], [-0.054, -0.651, 38.803]], "species": ["V", "V", "V", "V", "V", "V", "V", "Pt", "Pt", "Pt", "Pt", "Pt", "Pt", "Pt", "Si", "Si", "Pt", "Si", "Si", "Si", "C", "C", "C", "C", "C", "C", "Si", "Si", "Si", "Si", "Si", "Si", "C", "C", "C", "C", "C", "C", "Si", "Si", "Si", "Si", "Si", "Si", "C", "C", "C", "C", "C", "C", "Si", "Si", "Si", "Si", "Si", "Si", "C", "C", "C", "C", "C", "C", "Si", "Si", "Si", "Si", "Si", "Si", "C", "C", "C", "C", "C", "C", "Si", "Si", "Si", "Si", "Si", "Si", "C", "C", "C", "C", "C", "C", "Si", "Si", "Si", "Si", "Si", "Si", "C", "C", "C", "C", "C", "C", "Si", "Si", "Si", "Si", "Si", "Si", "C", "C", "C", "C", "C", "C", "Si", "Si", "Si", "Si", "Si", "Si", "C", "C", "C", "C", "C", "C", "Si", "Si", "Si", "Si", "Si", "Si", "Pt", "Pt", "Pt", "Pt", "Pt", "Pt", "Si", "V", "V", "V", "V", "V", "V", "V", "Pt", "Pt", "Pt", "Pt", "Pt", "Pt", "Pt", "V", "V", "V", "V", "V", "V", "V", "Pt", "Pt", "Pt", "Pt", "Pt", "Pt", "Pt"], "cartesian_positions_angstrom": [[1.134, -7.351, -16.222], [-2.679, -0.621, -16.218], [-5.215, -1.798, -16.217], [-2.449, -6.15, -16.177], [-0.1, -5.108, -16.124], [-1.49, -2.959, -16.14], [-3.849, -3.947, -16.059], [-4.599, -0.005, -14.612], [-0.856, -1.16, -14.409], [-4.392, -5.722, -14.205], [-0.649, -6.918, -14.044], [0.44, -3.425, -13.982], [-3.254, -2.203, -13.843], [-1.952, -4.584, -13.817], [0.035, -5.336, -12.407], [-1.417, -2.616, -12.395], [-4.278, -7.961, -12.287], [-3.337, -0.095, -12.289], [-3.149, -5.766, -12.181], [-4.881, -2.193, -12.147], [-1.524, -2.662, -10.485], [0.005, -5.326, -10.482], [-3.07, -0.034, -10.395], [-3.096, -5.341, -10.381], [-4.629, -2.636, -10.365], [-4.602, -7.989, -10.221], [-3.075, -3.545, -9.834], [-0.008, -3.556, -9.797], [-1.528, -6.235, -9.796], [-1.524, -0.893, -9.776], [-4.631, -6.227, -9.735], [-4.614, -0.872, -9.675], [-3.073, -3.549, -7.919], [-0.008, -3.556, -7.903], [-1.532, -6.221, -7.901], [-1.546, -0.903, -7.875], [-4.624, -6.2, -7.856], [-4.599, -0.894, -7.818], [-1.542, -4.443, -7.263], [-4.614, -4.43, -7.252], [-0.002, -7.113, -7.244], [-0.005, -1.781, -7.241], [-3.077, -7.099, -7.237], [-3.066, -1.789, -7.227], [-0.002, -7.11, -5.352], [-1.538, -4.445, -5.364], [-3.074, -7.103, -5.348], [-4.613, -4.435, -5.356], [-0.003, -1.783, -5.35], [-3.072, -1.787, -5.34], [-4.615, -6.214, -4.726], [-0.002, -3.554, -4.724], [-1.537, -6.217, -4.723], [-3.074, -3.556, -4.72], [-4.613, -0.893, -4.724], [-1.538, -0.893, -4.72], [-4.614, -6.215, -2.836], [0.0, -3.552, -2.836], [-1.538, -6.215, -2.836], [-3.076, -3.552, -2.836], [-4.614, -0.888, -2.836], [-1.538, -0.888, -2.836], [-3.076, -5.327, -2.205], [-4.614, -2.664, -2.205], [0.0, -5.327, -2.205], [-1.538, -2.664, -2.205], [-1.538, -7.991, -2.205], [0.0, 0.0, -2.205], [-3.076, -5.327, -0.312], [-4.614, -2.664, -0.312], [0.0, -5.327, -0.312], [-1.538, -2.664, -0.312], [-1.538, -7.991, -0.312], [0.0, 0.0, -0.312], [-4.614, -6.215, 0.312], [0.0, -3.552, 0.312], [-1.538, -6.215, 0.312], [-3.076, -3.552, 0.312], [-4.614, -0.888, 0.312], [-1.538, -0.888, 0.312], [-4.614, -6.215, 2.199], [0.0, -3.552, 2.199], [-1.538, -6.215, 2.199], [-3.076, -3.552, 2.199], [-4.614, -0.888, 2.199], [-1.538, -0.888, 2.199], [0.0, -7.103, 2.83], [-1.538, -4.44, 2.83], [-3.076, -7.103, 2.83], [-4.614, -4.44, 2.83], [0.0, -1.776, 2.83], [-3.076, -1.776, 2.83], [-0.001, -7.105, 4.724], [-1.538, -4.441, 4.725], [-3.076, -7.104, 4.722], [-4.613, -4.44, 4.72], [0.002, -1.774, 4.727], [-3.075, -1.776, 4.723], [-4.615, -6.214, 5.348], [0.002, -3.55, 5.351], [-1.539, -6.216, 5.355], [-3.077, -3.55, 5.35], [-4.609, -0.884, 5.357], [-1.538, -0.888, 5.356], [-4.616, -6.213, 7.23], [-3.079, -3.546, 7.235], [0.004, -3.548, 7.237], [-4.604, -0.88, 7.248], [-1.541, -6.212, 7.246], [-1.537, -0.887, 7.247], [-3.086, -5.318, 7.864], [-1.537, -2.668, 7.869], [-6.147, 0.006, 7.872], [0.001, -5.323, 7.87], [-4.614, -2.654, 7.881], [-3.067, 0.008, 7.9], [-6.141, 0.007, 9.758], [-3.103, -5.306, 9.757], [0.001, -5.324, 9.761], [-1.533, -2.683, 9.762], [-4.617, -2.642, 9.779], [-1.513, -7.973, 9.826], [-1.49, -0.917, 10.409], [-1.553, -6.157, 10.405], [-4.62, -6.217, 10.418], [0.015, -3.556, 10.432], [-3.08, -3.532, 10.429], [-4.614, -0.871, 10.445], [-1.954, -5.454, 12.76], [-1.02, -1.548, 12.762], [0.319, -3.982, 12.801], [-3.298, -3.027, 12.798], [-4.578, -6.387, 12.832], [-4.563, -0.64, 12.851], [-0.715, -7.493, 12.943], [-1.496, -3.493, 14.656], [-5.22, -2.354, 14.704], [-3.924, -4.67, 14.69], [-2.805, -1.217, 14.802], [-0.168, -5.777, 14.796], [-2.626, -6.941, 14.802], [-0.354, -0.077, 14.809], [-4.453, -6.348, 16.738], [-2.037, -5.204, 16.702], [0.379, -4.064, 16.708], [-4.683, -0.658, 16.75], [-0.724, -7.5, 16.773], [-3.356, -2.933, 16.717], [-0.943, -1.795, 16.732], [-2.595, -6.919, 18.685], [-0.173, -5.769, 18.685], [-3.906, -4.642, 18.686], [-2.817, -1.233, 18.707], [-0.387, -0.067, 18.71], [-1.482, -3.504, 18.67], [-5.215, -2.372, 18.699], [-4.441, -6.333, 20.671], [-2.036, -5.204, 20.602], [0.374, -4.083, 20.639], [-4.675, -0.64, 20.659], [-0.716, -7.484, 20.661], [-3.365, -2.945, 20.662], [-0.948, -1.8, 20.641]]}}], "notes_on_the_results": {"notes": ["the chemical potentials given are in the middle of the range that the two crystals allow; the search could add or remove atoms at those, as if from a reservoir, and the interface energy includes what that gained; had the two crystals been their only source, with pure elements left over, the same cells would give about 2.4 J/m², or less if those elements reacted in turn"]}, "run_times": ["structure search with the learned potential PET-MAD, 6 runs (74 to 175 atoms): 468 to 939 s each on 16 vCPUs (AMD EPYC).", "r²SCAN relaxation in our DFT code, 4 runs (74 to 175 atoms): 121 to 813 s each on 16 vCPUs (AMD EPYC, Intel Xeon).", "r²SCAN single point in our DFT code (74 atoms): 173 s on 16 vCPUs (AMD EPYC).", "r²SCAN single point in our DFT code, 3 runs (139 to 175 atoms): 145 to 358 s each on 16 vCPUs (AMD EPYC, Intel Xeon)."]}